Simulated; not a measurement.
{"formula": "CdAl2SiO6", "space_group": "C2/c", "property": "orbital make-up of the electronic states", "method": {"name": "r²SCAN, with Löwdin's projections of the states", "program": "our DFT code", "known_error": "In our tests on 61 crystals, our DFT code and VASP agreed within 0.05 eV on a centre and 1 point on a share nine times in ten, but another choice of orbitals often changes a share by 10 to 60% of itself, and typically moves a centre by 0.1 eV, or by 0.3 for an early metal's d and 0.7 for a metal's p."}, "notes": ["Our DFT code projects the states on free atoms' orbitals, made orthogonal by Löwdin's method, and our own script averages over energy, so counts and shares are approximate.", "A shell's centre is the mean energy of the middle 80% of its filled states, over all its element's atoms, and its marks are the means around their 10% and 90% points. Its count includes its share of the bonds, so a formally empty shell has one too.", "What a shell has below the lowest energy that is counted, as in the 2s bands of N, O and F, is left out, so its count can be short.", "In our tests against measurement (in arXiv:1505.05245 and arXiv:2007.11150), r²SCAN put the d states of Zn and Cd 1.6 to 3.2 eV too high.", "Energies are from the valence-band top, and states are counted down to −12 eV, or −17 for Cd 4d. A shell may have gaps between its marks, so its centre is a mean and needn't be a level. Weight in a distant band can pull a mark far out, and the centre too.", "The shares of the highest filled and the lowest empty state are means over any states that are degenerate with them. Those within 0.3 eV can differ, since a flatter band nearby can outweigh that state.", "The remaining notes are on the crystal's structure and ground state.", "The gap in r²SCAN is typically 20 to 30% too narrow, by our tests."], "caution": "Some of these results are doubtful; see the notes after them.", "structure": {"cell": {"a": 8.641, "b": 10.502, "c": 5.648, "beta": 115.31}, "sites": [["Cd", "4e", 0, 0.1077, 0.25], ["Al", "8f", 0.1297, 0.4214, 0.1631], ["Si", "4e", 0, 0.8116, 0.25], ["O", "8f", 0.0923, 0.2629, 0.026], ["O", "8f", 0.1215, 0.4435, 0.47], ["O", "8f", 0.1308, 0.0903, 0.6963]], "relaxed_in": "r²SCAN", "starting_structure": "a calculated one from the Alexandria database"}, "values": {"filled_shells": {"Cd 4d": {"electrons_per_atom": 9.9, "centre_eV": -6.77, "lower_mark_eV": -7.2, "upper_mark_eV": -5.2}, "Al 3p": {"electrons_per_atom": 0.7, "centre_eV": -3.77, "lower_mark_eV": -6.0, "upper_mark_eV": -1.5}, "Si 3p": {"electrons_per_atom": 0.9, "centre_eV": -4.61, "lower_mark_eV": -6.7, "upper_mark_eV": -2.4}, "O 2p": {"electrons_per_atom": 5.2, "centre_eV": -2.77, "lower_mark_eV": -5.9, "upper_mark_eV": -0.6}}, "shares_within_0.3_eV_of_the_valence_band_top_percent": {"O 2p": 96, "Al 3p": 1, "Cd 4d": 1, "the rest": 2}, "shares_within_0.3_eV_of_the_conduction_band_bottom_percent": {"O 2p": 9, "Al 3p": 3, "Si 3p": 1, "the rest": 88}, "shares_of_the_highest_filled_state_percent": {"O 2p": 97, "Al 3p": 1, "the rest": 2}, "shares_of_the_lowest_empty_state_percent": {"O 2p": 6, "Al 3p": 1, "Si 3p": 1, "the rest": 92}}, "ground_state": {"method": "r²SCAN", "program": "our DFT code", "energy_above_hull_meV_per_atom": 70, "magnetic_order": "none"}, "notes_on_the_results": {"notes": ["The rest of the states lies in shells that aren't named, such as most elements' outer s, or in no orbital, as between the atoms. At the conduction-band bottom it is so large that the named shells are a poor description. Most metals' empty p shells aren't projected on, so their neighbours' counts and shares take in part of that weight."]}, "run_times": {"this_property": ["Our DFT code, r²SCAN single point with density of states (20 atoms, 80 k-points, 891-point k-mesh for the density of states): 53 s on 16 vCPUs (Intel Xeon)."]}}